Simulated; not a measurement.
{"formula": "Y3ZrO", "space_group": "Pm-3m", "property": "electric field gradients and quadrupole couplings", "method": {"name": "r²SCAN", "program": "dft", "known_error": "In our tests on 74 crystals, none a known magnet or with a U, 83 quadrupole couplings lay typically 10% from the measured ones, but small ones can be far off, and in four salts with nearly degenerate d orbitals Fe's Mössbauer splittings were mostly 1.6 to 3 times too large."}, "notes": ["The gradients are for atoms at rest. Vzz is the tensor's principal value of largest size. A coupling is the size of eQVzz/h, for the isotope's tabulated quadrupole moment Q (Stone, IAEA, INDC(NDS)-0833, 2021).", "The remaining notes are on the crystal's structure and ground state.", "r²SCAN can give a metal moments that are too large, or that the real one lacks, and can choose the wrong order."], "caution": "Some of these results are doubtful; see the notes after them.", "structure": {"cell": {"a": 4.886}, "sites": [["Y", "3c", 0, 0.5, 0.5], ["Zr", "1a", 0, 0, 0], ["O", "1b", 0.5, 0.5, 0.5]], "relaxed_in": "r²SCAN", "starting_structure": "a calculated one from the Alexandria database"}, "values": {"sites": {"Y": {"Vzz_1e21_V_per_m2": -5.62, "asymmetry": 0.0, "Vzz_axis": "along ⟨100⟩"}, "Zr": {"Vzz_1e21_V_per_m2": 0.16, "asymmetry": 0.0, "isotope": "91Zr", "quadrupole_coupling_size_MHz": 0.7, "highest_NQR_line_MHz": 0.21}, "O": {"Vzz_1e21_V_per_m2": -1.34, "asymmetry": 0.0, "isotope": "17O", "quadrupole_coupling_size_MHz": 0.827, "highest_NQR_line_MHz": 0.248}}}, "ground_state": {"method": "r²SCAN", "program": "dft", "energy_above_hull_meV_per_atom": 127, "magnetic_order": "antiferromagnetic"}, "notes_on_the_results": {"notes": ["At Zr and O, a coarser mesh of k-points may change the gradient by up to a quarter, or by 0.04 × 10²¹ V/m² where it is small.", "The gradients are those of the magnetic state, whose order, uneven filling of the orbitals or slight distortion can give a site a gradient or an asymmetry that the structure's symmetry forbids. Where it makes a site's atoms differ, the largest is given. Vzz runs from −5.62 to +2.61 at Y. An NQR line leaves out the hyperfine field of that order, which would split it.", "The remaining notes are on the crystal's structure and ground state.", "In its magnetic order, a distortion strains the crystal by up to 2.9%, which is averaged out in the structure that is given."]}, "run_times": {"this_property": ["r²SCAN single point with electric field gradients, 2 runs (10 atoms, spin-polarised): 21 s (810 k-points) and 40 s (1,690 k-points) on 16 vCPUs (AMD EPYC)."]}}